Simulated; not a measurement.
{"formula": "Cu2CdGeTe2S2", "space_group": "Fmm2", "property": "Seebeck coefficient against doping and temperature", "of": {"carriers": "electrons"}, "method": {"name": "Boltzmann equation at a constant relaxation time, on HSE06's bands with spin–orbit coupling, as our own script fitted them to its levels and r²SCAN's", "program": "The DFT code and BoltzTraP2 26.3.1", "known_error": "In our tests on 16 doped crystals with gaps under 1 eV in r²SCAN, it missed 66 measured coefficients by 20 μV/K in the median, and nine in ten by under 70."}, "notes": ["BoltzTraP2 interpolated the bands from 290 k-points that symmetry leaves distinct, and misses further points near the edges by about 1 meV.", "Each mass is that of one parabolic band with as many electrons and the same conductivity or Seebeck coefficient. Those are of the electrons alone, and count the undoped crystal's own among them.", "The values without an axis are for grains of all orientations side by side.", "While one sign of carrier conducts, the coefficient depends on how the relaxation time changes with energy, and not on its length. The second set of values has scattering in proportion to the density of states, which in doped crystals missed measurements by more, nearly always falling short, and sometimes had the wrong sign.", "The highest power factor is sought among the dopings of 10¹⁷ to 10²¹ per cm³ that give the coefficient the carriers' own sign, and leave the Fermi level within 0.5 eV of the gap.", "Doping only moves the Fermi level in the static crystal's bands, which is crude at 10²¹ per cm³. Phonon drag and polarons are left out, and whether the crystal can be so doped or so heated isn't calculated.", "The remaining notes are on the crystal's structure and ground state.", "r²SCAN puts Cu's and Ag's filled d levels too high, so such a compound's gap is typically 0.6 to 1.1 eV too narrow, and can close."], "caution": "Some of these results are doubtful; see the notes after them.", "structure": {"cell": {"a": 8.24, "b": 8.286, "c": 11.227}, "sites": [["Cu", "8b", 0.25, 0.25, 0], ["Cd", "4a", 0, 0, 0.2054], ["Ge", "4a", 0, 0, 0.716], ["Te", "8c", 0, 0.2394, 0.8628], ["S", "8d", 0.2224, 0, 0.5915]], "relaxed_in": "r²SCAN", "starting_structure": "a calculated one from the Open Quantum Materials Database"}, "values": {"net_doping_per_cm3": [1e+18, 1e+19, 1e+20, 1e+21], "seebeck_coefficient_microvolt_per_K": {"300 K": [-331, -162, -51, null], "600 K": [-441, -251, -100, null], "900 K": [-392, -310, -143, null]}, "seebeck_coefficient_with_scattering_by_density_of_states_microvolt_per_K": {"300 K": [-233, -92, -20, null], "600 K": [-354, -174, -46, null], "900 K": [-386, -230, -73, null]}, "seebeck_coefficient_by_axis_microvolt_per_K": {"a": {"300 K": [-340, -168, -55, null], "600 K": [-448, -258, -106, null], "900 K": [-311, -317, -152, null]}, "b": {"300 K": [-334, -162, -49, null], "600 K": [-440, -249, -96, null], "900 K": [-464, -307, -138, null]}, "c": {"300 K": [-318, -154, -50, null], "600 K": [-432, -244, -96, null], "900 K": [-434, -302, -135, null]}}, "conductivity_over_relaxation_time_1e18_per_ohm_m_s": {"300 K": [0.14, 1.3, 9.7, null], "600 K": [0.12, 1.1, 9.3, null], "900 K": [0.14, 1.0, 8.6, null]}, "conductivity_over_relaxation_time_by_axis_1e18_per_ohm_m_s": {"a": {"300 K": [0.14, 1.4, 11, null], "600 K": [0.13, 1.3, 11, null], "900 K": [0.17, 1.2, 10, null]}, "b": {"300 K": [0.13, 1.2, 9.0, null], "600 K": [0.11, 1.0, 8.5, null], "900 K": [0.12, 0.92, 7.7, null]}, "c": {"300 K": [0.14, 1.2, 8.9, null], "600 K": [0.11, 1.1, 8.4, null], "900 K": [0.12, 0.92, 7.6, null]}}, "undoped_seebeck_coefficient_microvolt_per_K": {"600 K": -267, "900 K": -183}, "undoped_seebeck_coefficient_with_scattering_by_density_of_states_microvolt_per_K": {"600 K": -544, "900 K": -395}, "undoped_seebeck_coefficient_by_axis_microvolt_per_K": {"a": {"600 K": 24, "900 K": 33}, "b": {"600 K": -639, "900 K": -460}, "c": {"600 K": -460, "900 K": -348}}, "undoped_conductivity_over_relaxation_time_1e18_per_ohm_m_s": {"600 K": 0.0036, "900 K": 0.078}, "undoped_conductivity_over_relaxation_time_by_axis_1e18_per_ohm_m_s": {"a": {"600 K": 0.0052, "900 K": 0.12}, "b": {"600 K": 0.0025, "900 K": 0.055}, "c": {"600 K": 0.003, "900 K": 0.062}}, "undoped_carriers_of_each_sign_per_cm3": {"600 K": 2.2e+16, "900 K": 5.5e+17}, "fermi_level_above_the_conduction_band_bottom_eV": {"300 K": [-0.02, 0.05, 0.22, null], "600 K": [-0.12, 0.01, 0.2, null], "900 K": [-0.23, -0.06, 0.17, null]}, "conductivity_mass_in_electron_masses": {"300 K": [0.2, 0.22, 0.29, null], "600 K": [0.24, 0.25, 0.3, null], "900 K": [0.28, 0.28, 0.33, null]}, "seebeck_mass_in_electron_masses": {"300 K": [0.28, 0.32, 0.37, null], "600 K": [0.33, 0.34, 0.39, null], "900 K": [0.37, 0.37, 0.41, null]}, "highest_power_factor_over_relaxation_time_1e10_W_per_m_K2_s": {"300 K": 3.5, "600 K": 9.6, "900 K": 18}, "doping_at_that_power_factor_per_cm3": {"300 K": 2e+19, "600 K": 5e+19, "900 K": 1e+20}, "seebeck_coefficient_at_that_power_factor_microvolt_per_K": {"300 K": -123, "600 K": -133, "900 K": -130}, "gap_of_these_bands_eV": 0.72}, "ground_state": {"method": "r²SCAN", "program": "dft", "energy_above_hull_meV_per_atom": 64, "magnetic_order": "none"}, "notes_on_the_results": {"notes": ["The bands are r²SCAN's, corrected by a fit to HSE06's own levels at 59 k-points. Near the edges the fit misses a point that is left out of it by about 5 meV, on average.", "The bands have a gap of 0.72 eV, against a gap of 0.21 eV in r²SCAN with spin–orbit coupling. HSE06 was made self-consistent on a thin k-mesh, which can widen a narrow gap by about 0.05 eV.", "Within 0.3 eV of their bottom, the conduction bands have minima at Γ (one valley) and at the zone-boundary point k = (1, 0, 0) (one valley, 0.03 eV higher). Here k is in the reciprocal axes of the conventional cell. Valleys with a barrier of under 15 meV between them count as one.", "The undoped crystal's own electrons and holes change the coefficient by 10 μV/K or more up to 10¹⁸ per cm³ at 900 K, and the second set's often at heavier doping and lower temperature too. Those values hang on the gap, and on giving electrons and holes the same relaxation time.", "The undoped values hang on the gap, and the coefficient above all on the assumption that electrons and holes have the same relaxation time. At 600 K they hold only for a perfect crystal, since a real one's defects can outnumber so few carriers. At 300 K the gap is too wide for the sums to give them.", "A null Seebeck coefficient at one doping is where the Fermi level would lie over 0.5 eV beyond the gap, which wasn't calculated."]}, "run_times": {"this_property": ["r²SCAN+SOC single point with band energies, 6 runs (8 atoms, 5×5×5 k-mesh): from 12 s (bands at 5 k-points) to 43 s (bands at 119 k-points) on 16 vCPUs (AMD EPYC), summing to 2.4 min.", "Gaussian-process model of a hybrid's correction to the bands, 4 runs: 2 to 3 s each on 4 vCPUs (Intel Xeon), summing to 9 s.", "HSE06+SOC single point with band energies, 3 runs (8 atoms, 16 k-points, light settings): from 73 s to 2.0 min (both of those: bands at 16 k-points) on 16 vCPUs (AMD EPYC), summing to 5.2 min.", "BoltzTraP2, band interpolation and Boltzmann transport (8 atoms, 8 bands, 290 irreducible k-points): 15 s on 4 vCPUs (Intel Xeon).", "BoltzTraP2, band interpolation and search for valleys (8 atoms, 8 bands, 290 irreducible k-points): 14 s on 4 vCPUs (Intel Xeon).", "Together these used 2.1 vCPU-hours."]}}